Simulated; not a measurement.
{"formula": "Sr2ZnBiAs", "space_group": "P2_1/m", "property": "orbital make-up of the electronic states", "method": {"name": "r²SCAN+rVV10, with Löwdin's projections of the states", "program": "our DFT code", "known_error": "In our tests on 61 crystals, our DFT code and VASP agreed within 0.05 eV on a centre and 1 point on a share nine times in ten, but another choice of orbitals often changes a share by 10 to 60% of itself, and typically moves a centre by 0.1 eV, or by 0.3 for an early metal's d and 0.7 for a metal's p."}, "notes": ["Our DFT code projects the states on free atoms' orbitals, made orthogonal by Löwdin's method, and our own script averages over energy, so counts and shares are approximate.", "A shell's centre is the mean energy of the middle 80% of its filled states, over all its element's atoms, and its marks are the means around their 10% and 90% points. Its count includes its share of the bonds, so a formally empty shell has one too.", "In our tests against measurement (in arXiv:1505.05245 and arXiv:2007.11150), r²SCAN put the d states of Zn and Cd 1.6 to 3.2 eV too high.", "Energies are from the valence-band top, and states are counted down to −17 eV. A shell may have gaps between its marks, so its centre is a mean and needn't be a level. Weight in a distant band can pull a mark far out, and the centre too.", "The shares of the highest filled and the lowest empty state are means over any states that are degenerate with them. Those within 0.3 eV can differ, since a flatter band nearby can outweigh that state.", "The rest of the states lies in shells that aren't named, such as most elements' outer s, or in no orbital, as between the atoms. At the lowest empty state it is so large that the named shells are a poor description. Most metals' empty p shells aren't projected on, so their neighbours' counts and shares take in part of that weight.", "The empty d shell of Sr is projected on for the shares, and not for the counts.", "The d shell of Sr is wide enough to take in part of the neighbours' states, so its weight in the filled states can be too high.", "These states are calculated without spin–orbit coupling, which would split Bi 6p.", "The remaining notes are on the crystal's structure and ground state.", "Without spin–orbit coupling, the gap in r²SCAN+rVV10 of a compound of Pb, Bi or Po can be far wider than the real one, as it is in PbTe and Bi₂Te₃.", "With spin–orbit coupling a gap in r²SCAN+rVV10 is usually too narrow, so it needn't be nearer the real one than the gap without."], "structure": {"cell": {"a": 7.661, "b": 4.526, "c": 9.464, "beta": 106.24}, "sites": [["Sr", "2e", 0.1942, 0.25, 0.3977], ["Sr", "2e", 0.231, 0.25, 0.9727], ["Zn", "2e", 0.5136, 0.25, 0.7357], ["Bi", "2e", 0.6953, 0.25, 0.302], ["As", "2e", 0.8309, 0.25, 0.823]], "relaxed_in": "r²SCAN+rVV10", "starting_structure": "a calculated one from the Alexandria database"}, "values": {"filled_shells": {"Zn 3d": {"electrons_per_atom": 10.0, "centre_eV": -7.57, "lower_mark_eV": -7.7, "upper_mark_eV": -7.5}, "Bi 6s": {"electrons_per_atom": 1.9, "centre_eV": -10.86, "lower_mark_eV": -11.2, "upper_mark_eV": -8.5}, "Bi 6p": {"electrons_per_atom": 4.7, "centre_eV": -2.07, "lower_mark_eV": -4.3, "upper_mark_eV": -1.0}, "As 4s": {"electrons_per_atom": 1.8, "centre_eV": -10.33, "lower_mark_eV": -10.6, "upper_mark_eV": -7.6}, "As 4p": {"electrons_per_atom": 4.9, "centre_eV": -1.9, "lower_mark_eV": -3.7, "upper_mark_eV": -1.0}}, "shares_within_0.3_eV_of_the_valence_band_top_percent": {"Bi 6p": 50, "As 4p": 38, "Sr 4d": 7, "Zn 3d": 2, "the rest": 4}, "shares_within_0.3_eV_of_the_conduction_band_bottom_percent": {"Sr 4d": 66, "As 4p": 4, "Bi 6p": 3, "Bi 6s": 1, "the rest": 26}, "shares_of_the_highest_filled_state_percent": {"Bi 6p": 54, "As 4p": 39, "Zn 3d": 2, "Sr 4d": 1, "the rest": 3}, "shares_of_the_lowest_empty_state_percent": {"Bi 6s": 16, "As 4s": 10, "Bi 6p": 10, "Sr 4d": 7, "As 4p": 2, "Zn 3d": 1, "the rest": 54}}, "ground_state": {"method": "r²SCAN+rVV10", "program": "our DFT code", "energy_above_hull_meV_per_atom": 29, "magnetic_order": "none"}, "run_times": {"this_property": ["Our DFT code, r²SCAN+rVV10 single point with density of states, 2 runs (10 atoms, 112 k-points, 576-point k-mesh for the density of states): 25 to 44 s each on 16 vCPUs (AMD EPYC).", "Of these, the runs added for the analysis of the shells (methods run: r²SCAN+rVV10) used 12 vCPU-minutes.", "Of these, the runs added for the analysis of the band edges (methods run: r²SCAN+rVV10) used 6.7 vCPU-minutes.", "A calculation may also rest on runs that weren't added for it."]}}